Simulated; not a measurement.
{"material": "amorphous Sc₀.₉Al₀.₁O₁.₅ on Si", "family": "amorphous insulators on silicon, germanium and other cubic channels", "design": {"channel": "Si", "host": "Sc", "guest": "Al", "share": 0.1, "nitrogen": 0}, "what": "one periodic stack of amorphous Sc₀.₉Al₀.₁O₁.₅ and Si(001), with two interfaces", "formula": "Al5Sc43O88Si88", "method": "A stack is periodic, with two abrupt interfaces on Si(001), and has no native oxide, interlayer, hydrogen or fixed charge. The insulator has just enough extra anions to take the electrons of the faces' cut bonds. The insulator was melted and quenched between the faces by the learned potential PET-MAD, with every mass set to 25 u, under restraints that keep the channel whole, its back bonds free of anions, the anions apart and the film unpolarised. Then r²SCAN relaxed it for up to about eight steps at one k-point, with the channel's inner planes held, and lined up the two sides by the potentials at their atoms. The insulator's edges are medians over 6 cells of the glass alone, which PET-MAD quenched and r²SCAN relaxed. They are from PBE0 with 1/ε∞ of exact exchange, in one snapshot of PET-MAD's zero-point and 300 K vibrations. The channel's edges are HSE06's at r²SCAN's lattice, with the valence edge raised as spin–orbit coupling raises r²SCAN's. The code is our DFT code, but for the channel's lattice and spin–orbit shift and the glass's ε∞, which are VASP's.", "check_against_measurements": {"summary": "This method failed its check, against internal photoemission from one group on 12 channels and photoemission from seven groups on silicon. Between channels, a change in the insulator's conduction edge over the channel's valence edge was 0.68 eV off (root mean square), where 0.5 was allowed and predicting no change gives 0.70. A change of insulator was 0.69 eV off for electrons, against 0.64, and 0.87 for holes, against 0.92. Without silica, both were about twice as far off as predicting no change. Against internal photoemission, the conduction edges of insulators other than silica lay 0.5 eV too low on silicon, on average, and 0.5 eV too high on germanium. Barriers for holes were 0.7 eV too high on average, and Al₂O₃'s and HfO₂'s on silicon 0.9 to 2.3 eV too high. Nine of the alloy channels weren't compared, SiGe among them. The channel's gap, which the barrier for electrons subtracts, is unchecked, as are the density, the permittivity and the bonds.", "properties": {}}, "caveats": ["The potential feels no long-range field, and it sets where the ions near the interface end up, and so the interface's dipole. Melting eight pairs again in r²SCAN moved their mean barriers by up to 0.7 eV, and the standard errors leave that out.", "A stack has a gap if r²SCAN gives it over 0.3 eV at its one k-point. The others are averaged in, and the mean is unsound if they are the majority.", "By our own rule, a cell is partly crystallised if its cations' strongest Bragg peak is over half a perfect crystal's. Glassy ones have 0.15 to 0.4 of it, and some lie between.", "The hybrid's gaps of these glasses can miss those of real films by about 2 eV either way. Silica's is 9.9 eV against a measured 8.9 (Afanas'ev and Stesmans, 2000)."], "against_photoemission": "This very pair wasn't compared. In the check's Sc₂O₃ on Si, the insulator's conduction edge over the channel's valence edge is 0.33 eV below one group's measured value, and the barrier for holes is 0.51 eV above what follows from that group's gap of the insulator. This design may miss by another amount.", "this_stack": {"electron_barrier_ev": 1.605, "hole_barrier_ev": 3.237, "r2scan_gap_at_one_k_point_ev": 1.224}, "mean_of_all_stacks": {"electron_barrier_ev": 1.549, "hole_barrier_ev": 3.294, "percent_with_a_gap": 100.0}, "partly_crystallised": false, "strongest_bragg_peak_of_the_cations": 0.249, "mean_atom_of_the_channel_faces": {"bonds_to_insulator_anions": 2.0, "bonds_to_insulator_cations": 0.0, "bonds_along_the_face": 0.0, "share_with_under_four_bonds": 0.0}, "largest_force_left_ev_angstrom": 0.206, "quench_ps": 14.4, "structure_from_learned_potential": {"lattice_angstrom": [[10.88, 0.0, 0.0], [0.0, 10.88, 0.0], [0.0, 0.0, 30.795]], "sites_fractional": [["Si", 0.9892, 0.9767, 0.443], ["Si", 0.268, 0.2731, 0.4477], ["Si", 0.0197, 0.5251, 0.4492], ["Si", 0.2357, 0.7271, 0.4434], ["Si", 0.5181, 0.0151, 0.4403], ["Si", 0.7377, 0.2195, 0.443], ["Si", 0.4852, 0.4755, 0.4502], ["Si", 0.778, 0.7729, 0.4425], ["Si", 0.1224, 0.3767, 0.403], ["Si", 0.3732, 0.1298, 0.4003], ["Si", 0.1291, 0.8697, 0.3984], ["Si", 0.3803, 0.6171, 0.4014], ["Si", 0.6255, 0.37, 0.4025], ["Si", 0.8787, 0.117, 0.398], ["Si", 0.6288, 0.8726, 0.3981], ["Si", 0.8795, 0.6241, 0.3999], ["Si", 0.0011, 0.2508, 0.3558], ["Si", 0.2504, 0.0012, 0.3551], ["Si", 0.001, 0.7487, 0.3536], ["Si", 0.2497, 0.498, 0.3556], ["Si", 0.5006, 0.2516, 0.3547], ["Si", 0.75, 0.9992, 0.3529], ["Si", 0.4993, 0.7467, 0.3553], ["Si", 0.7491, 0.4987, 0.3565], ["Si", 0.125, 0.125, 0.3091], ["Si", 0.375, 0.375, 0.3091], ["Si", 0.125, 0.625, 0.3091], ["Si", 0.375, 0.875, 0.3091], ["Si", 0.625, 0.125, 0.3091], ["Si", 0.875, 0.375, 0.3091], ["Si", 0.625, 0.625, 0.3091], ["Si", 0.875, 0.875, 0.3091], ["Si", 0.0, 0.0, 0.265], ["Si", 0.25, 0.25, 0.265], ["Si", 0.0, 0.5, 0.265], ["Si", 0.25, 0.75, 0.265], ["Si", 0.5, 0.0, 0.265], ["Si", 0.75, 0.25, 0.265], ["Si", 0.5, 0.5, 0.265], ["Si", 0.75, 0.75, 0.265], ["Si", 0.125, 0.375, 0.2208], ["Si", 0.375, 0.125, 0.2208], ["Si", 0.125, 0.875, 0.2208], ["Si", 0.375, 0.625, 0.2208], ["Si", 0.625, 0.375, 0.2208], ["Si", 0.875, 0.125, 0.2208], ["Si", 0.625, 0.875, 0.2208], ["Si", 0.875, 0.625, 0.2208], ["Si", 0.0, 0.25, 0.1766], ["Si", 0.25, 0.0, 0.1766], ["Si", 0.0, 0.75, 0.1766], ["Si", 0.25, 0.5, 0.1766], ["Si", 0.5, 0.25, 0.1766], ["Si", 0.75, 0.0, 0.1766], ["Si", 0.5, 0.75, 0.1766], ["Si", 0.75, 0.5, 0.1766], ["Si", 0.125, 0.125, 0.1325], ["Si", 0.375, 0.375, 0.1325], ["Si", 0.125, 0.625, 0.1325], ["Si", 0.375, 0.875, 0.1325], ["Si", 0.625, 0.125, 0.1325], ["Si", 0.875, 0.375, 0.1325], ["Si", 0.625, 0.625, 0.1325], ["Si", 0.875, 0.875, 0.1325], ["Si", 0.9949, 0.0036, 0.085], ["Si", 0.2471, 0.2531, 0.0876], ["Si", 0.9985, 0.5004, 0.09], ["Si", 0.2448, 0.7541, 0.0866], ["Si", 0.5017, 1.0, 0.0901], ["Si", 0.7459, 0.2534, 0.0856], ["Si", 0.4951, 0.503, 0.0852], ["Si", 0.7469, 0.7535, 0.0873], ["Si", 0.1173, 0.3791, 0.0435], ["Si", 0.3777, 0.124, 0.0475], ["Si", 0.1191, 0.8783, 0.04], ["Si", 0.3655, 0.6288, 0.04], ["Si", 0.618, 0.3784, 0.0393], ["Si", 0.8679, 0.1279, 0.038], ["Si", 0.6197, 0.8801, 0.0424], ["Si", 0.8732, 0.6217, 0.0465], ["Si", 0.9731, 0.2815, 0.9964], ["Si", 0.2719, 0.991, 0.0009], ["Si", 0.0043, 0.729, 0.9995], ["Si", 0.2117, 0.5261, 0.9973], ["Si", 0.5042, 0.2304, 0.9978], ["Si", 0.7142, 0.0268, 0.9938], ["Si", 0.4704, 0.7799, 0.9981], ["Si", 0.7675, 0.4895, 0.9982], ["Sc", 0.9129, 0.9105, 0.9114], ["Sc", 0.7351, 0.2943, 0.6961], ["O", 0.244, 0.8419, 0.8656], ["O", 0.8739, 0.6642, 0.6667], ["O", 0.3438, 0.2248, 0.667], ["O", 0.9163, 0.7797, 0.9602], ["Sc", 0.3787, 0.3268, 0.7408], ["Sc", 0.1608, 0.6734, 0.858], ["O", 0.4276, 0.449, 0.6927], ["Al", 0.1451, 0.5083, 0.7607], ["Sc", 0.4615, 0.1984, 0.8656], ["O", 0.424, 0.2756, 0.9562], ["Sc", 0.5169, 0.5988, 0.7102], ["Al", 0.8414, 0.2266, 0.5413], ["O", 0.0418, 0.6666, 0.5812], ["O", 0.6724, 0.7493, 0.7261], ["O", 0.0684, 0.4433, 0.6149], ["O", 0.3326, 0.4397, 0.6009], ["O", 0.698, 0.489, 0.7155], ["Sc", 0.6725, 0.987, 0.8546], ["O", 0.6581, 0.3848, 0.6406], ["O", 0.0726, 0.1952, 0.663], ["Sc", 0.3639, 0.9309, 0.83], ["Sc", 0.6881, 0.058, 0.6188], ["Sc", 0.2133, 0.6057, 0.6043], ["O", 0.5263, 0.748, 0.5565], ["O", 0.2556, 0.4524, 0.9536], ["O", 0.7865, 0.6157, 0.5818], ["Sc", 0.7165, 0.7439, 0.943], ["O", 0.6246, 0.1192, 0.4595], ["Sc", 0.9512, 0.1911, 0.8887], ["Sc", 0.5018, 0.8107, 0.6172], ["O", 0.2343, 0.0828, 0.8247], ["Sc", 0.9058, 0.768, 0.6116], ["Sc", 0.2049, 0.3218, 0.6419], ["O", 0.0516, 0.0307, 0.4858], ["O", 0.1568, 0.9242, 0.6977], ["O", 0.11, 0.6308, 0.9811], ["O", 0.5892, 0.9504, 0.6888], ["Sc", 0.5268, 0.8612, 0.7532], ["O", 0.6579, 0.9937, 0.7883], ["Sc", 0.9363, 0.2751, 0.6242], ["O", 0.299, 0.2953, 0.8822], ["O", 0.8469, 0.362, 0.5735], ["O", 0.1728, 0.8847, 0.784], ["O", 0.3728, 0.3766, 0.4666], ["Sc", 0.865, 0.7149, 0.741], ["Al", 0.6888, 0.5025, 0.773], ["O", 0.7561, 0.8037, 0.8815], ["O", 0.7548, 0.9657, 0.9471], ["Sc", 0.376, 0.8572, 0.5353], ["O", 0.0414, 0.033, 0.9025], ["Al", 0.6855, 0.3321, 0.8609], ["O", 0.4692, 0.7921, 0.8096], ["Sc", 0.3908, 0.4511, 0.9054], ["O", 0.3662, 0.8821, 0.9851], ["Sc", 0.5699, 0.0932, 0.5282], ["O", 0.1545, 0.4282, 0.7032], ["O", 0.7284, 0.1187, 0.5586], ["Sc", 0.196, 0.7631, 0.7349], ["O", 0.4609, 0.2212, 0.5516], ["O", 0.0516, 0.2773, 0.8475], ["O", 0.7369, 0.8696, 0.6273], ["O", 0.0178, 0.9098, 0.6257], ["O", 0.7257, 0.7187, 0.4871], ["Sc", 0.2053, 0.0388, 0.7524], ["O", 0.6472, 0.1763, 0.8511], ["O", 0.54, 0.7392, 0.9541], ["O", 0.61, 0.1308, 0.9812], ["O", 0.7867, 0.1878, 0.7488], ["Sc", 0.8742, 0.714, 0.8397], ["O", 0.8648, 0.3804, 0.9852], ["O", 0.3268, 0.579, 0.8663], ["O", 0.3671, 0.959, 0.6464], ["Sc", 0.6231, 0.1884, 0.7814], ["O", 0.8332, 0.3376, 0.8809], ["Sc", 0.6433, 0.6339, 0.533], ["O", 0.2213, 0.2319, 0.4963], ["O", 0.7137, 0.3725, 0.8057], ["O", 0.2316, 0.2229, 0.5836], ["Sc", 0.9906, 0.017, 0.6793], ["O", 0.5413, 0.519, 0.4961], ["Sc", 0.0383, 0.2749, 0.7262], ["Sc", 0.0269, 0.5427, 0.6751], ["Sc", 0.3743, 0.096, 0.6007], ["Sc", 0.8535, 0.0145, 0.7729], ["O", 0.4858, 0.0135, 0.8673], ["Sc", 0.388, 0.6177, 0.8037], ["Sc", 0.9427, 0.516, 0.5604], ["O", 0.5732, 0.6589, 0.6488], ["O", 0.3205, 0.7561, 0.5961], ["Sc", 0.1065, 0.9515, 0.8467], ["O", 0.4404, 0.2421, 0.8029], ["O", 0.132, 0.6237, 0.4555], ["O", 0.2013, 0.6459, 0.7923], ["O", 0.5507, 0.2354, 0.7219], ["O", 0.5338, 0.5433, 0.7755], ["O", 0.9783, 0.1703, 0.5649], ["O", 0.8014, 0.2591, 0.4879], ["Sc", 0.2319, 0.2503, 0.9428], ["O", 0.239, 0.081, 0.9613], ["O", 0.9064, 0.379, 0.6819], ["Sc", 0.4602, 0.0805, 0.6911], ["O", 0.0116, 0.8024, 0.8702], ["O", 0.3975, 0.9992, 0.7493], ["O", 0.4692, 0.9723, 0.4883], ["O", 0.1692, 0.6809, 0.66], ["O", 0.8107, 0.5957, 0.7914], ["O", 0.8561, 0.9102, 0.7098], ["Sc", 0.9298, 0.4192, 0.8296], ["Sc", 0.2198, 0.2711, 0.8183], ["O", 0.0283, 0.4011, 0.775], ["O", 0.7334, 0.5681, 0.9555], ["Sc", 0.7246, 0.5529, 0.6461], ["O", 0.8804, 0.8775, 0.4552], ["O", 0.0132, 0.0873, 0.7441], ["O", 0.5419, 0.1576, 0.6349], ["O", 0.0376, 0.2523, 0.9492], ["O", 0.545, 0.3782, 0.8822], ["O", 0.5141, 0.9788, 0.5761], ["O", 0.3873, 0.721, 0.7314], ["O", 0.8187, 0.1497, 0.6528], ["O", 0.0428, 0.6333, 0.7341], ["O", 0.8917, 0.8303, 0.7897], ["Sc", 0.3274, 0.3325, 0.5433], ["Al", 0.7186, 0.8574, 0.6849], ["O", 0.2165, 0.2262, 0.7512], ["Sc", 0.1294, 0.105, 0.5378], ["O", 0.2912, 0.7772, 0.4883], ["Sc", 0.4825, 0.3459, 0.6421], ["O", 0.973, 0.4922, 0.4975], ["O", 0.8589, 0.0375, 0.8483], ["Sc", 0.2036, 0.8695, 0.6335], ["O", 0.2852, 0.4372, 0.783], ["O", 0.2525, 0.9811, 0.5653], ["O", 0.9995, 0.5712, 0.852]]}, "structure_after_r2scan": {"lattice_angstrom": [[10.88, 0.0, 0.0], [0.0, 10.88, 0.0], [0.0, 0.0, 30.795]], "sites_fractional": [["Si", 0.9843, 0.9761, 0.4404], ["Si", 0.2682, 0.2721, 0.4431], ["Si", 0.0206, 0.5252, 0.4461], ["Si", 0.2328, 0.7274, 0.4413], ["Si", 0.5159, 0.0199, 0.4398], ["Si", 0.7339, 0.2228, 0.4403], ["Si", 0.4826, 0.4779, 0.4479], ["Si", 0.7767, 0.7734, 0.4408], ["Si", 0.1216, 0.3772, 0.4011], ["Si", 0.3729, 0.1286, 0.3983], ["Si", 0.1266, 0.8703, 0.3975], ["Si", 0.3786, 0.6191, 0.4005], ["Si", 0.6242, 0.3736, 0.4013], ["Si", 0.8756, 0.1183, 0.397], ["Si", 0.6259, 0.8743, 0.3987], ["Si", 0.8786, 0.6251, 0.3991], ["Si", 1.0, 0.2502, 0.3547], ["Si", 0.2491, 0.9996, 0.3541], ["Si", 0.0003, 0.7484, 0.3528], ["Si", 0.25, 0.4984, 0.3545], ["Si", 0.5009, 0.2521, 0.3538], ["Si", 0.7483, 0.9985, 0.3525], ["Si", 0.4993, 0.7478, 0.3548], ["Si", 0.7497, 0.4999, 0.3554], ["Si", 0.125, 0.125, 0.3091], ["Si", 0.375, 0.375, 0.3091], ["Si", 0.125, 0.625, 0.3091], ["Si", 0.375, 0.875, 0.3091], ["Si", 0.625, 0.125, 0.3091], ["Si", 0.875, 0.375, 0.3091], ["Si", 0.625, 0.625, 0.3091], ["Si", 0.875, 0.875, 0.3091], ["Si", 0.0, 0.0, 0.265], ["Si", 0.25, 0.25, 0.265], ["Si", 0.0, 0.5, 0.265], ["Si", 0.25, 0.75, 0.265], ["Si", 0.5, 0.0, 0.265], ["Si", 0.75, 0.25, 0.265], ["Si", 0.5, 0.5, 0.265], ["Si", 0.75, 0.75, 0.265], ["Si", 0.125, 0.375, 0.2208], ["Si", 0.375, 0.125, 0.2208], ["Si", 0.125, 0.875, 0.2208], ["Si", 0.375, 0.625, 0.2208], ["Si", 0.625, 0.375, 0.2208], ["Si", 0.875, 0.125, 0.2208], ["Si", 0.625, 0.875, 0.2208], ["Si", 0.875, 0.625, 0.2208], ["Si", 0.0, 0.25, 0.1766], ["Si", 0.25, 0.0, 0.1766], ["Si", 0.0, 0.75, 0.1766], ["Si", 0.25, 0.5, 0.1766], ["Si", 0.5, 0.25, 0.1766], ["Si", 0.75, 0.0, 0.1766], ["Si", 0.5, 0.75, 0.1766], ["Si", 0.75, 0.5, 0.1766], ["Si", 0.125, 0.125, 0.1325], ["Si", 0.375, 0.375, 0.1325], ["Si", 0.125, 0.625, 0.1325], ["Si", 0.375, 0.875, 0.1325], ["Si", 0.625, 0.125, 0.1325], ["Si", 0.875, 0.375, 0.1325], ["Si", 0.625, 0.625, 0.1325], ["Si", 0.875, 0.875, 0.1325], ["Si", 0.9982, 0.0016, 0.0856], ["Si", 0.2502, 0.2508, 0.0879], ["Si", 0.0014, 0.4986, 0.0902], ["Si", 0.2472, 0.7527, 0.0873], ["Si", 0.5028, 0.9985, 0.0903], ["Si", 0.748, 0.2523, 0.0853], ["Si", 0.4985, 0.5009, 0.0855], ["Si", 0.7499, 0.7504, 0.0878], ["Si", 0.125, 0.3789, 0.0439], ["Si", 0.38, 0.1228, 0.0474], ["Si", 0.1228, 0.876, 0.0407], ["Si", 0.3721, 0.6303, 0.0415], ["Si", 0.6211, 0.3773, 0.0384], ["Si", 0.8761, 0.1284, 0.0387], ["Si", 0.6232, 0.8767, 0.0437], ["Si", 0.8782, 0.6212, 0.0467], ["Si", 0.9793, 0.2859, 0.9972], ["Si", 0.2722, 0.9906, 0.0015], ["Si", 0.015, 0.7229, 0.0002], ["Si", 0.2254, 0.5245, 0.9988], ["Si", 0.5145, 0.2202, 0.998], ["Si", 0.7249, 0.0195, 0.9977], ["Si", 0.4721, 0.7816, 0.9985], ["Si", 0.7726, 0.4907, 0.9989], ["Sc", 0.9176, 0.9023, 0.9129], ["Sc", 0.7236, 0.2877, 0.6891], ["O", 0.2288, 0.8531, 0.8551], ["O", 0.8704, 0.6587, 0.6609], ["O", 0.3422, 0.2274, 0.6547], ["O", 0.9333, 0.7722, 0.9593], ["Sc", 0.3439, 0.3407, 0.7225], ["Sc", 0.1572, 0.6831, 0.8509], ["O", 0.4281, 0.4524, 0.6785], ["Al", 0.1421, 0.5058, 0.7566], ["Sc", 0.475, 0.1855, 0.8812], ["O", 0.4383, 0.2463, 0.953], ["Sc", 0.5111, 0.599, 0.7046], ["Al", 0.8373, 0.2321, 0.5376], ["O", 0.0331, 0.6707, 0.5751], ["O", 0.663, 0.7414, 0.7209], ["O", 0.0595, 0.4484, 0.6102], ["O", 0.3159, 0.4511, 0.5901], ["O", 0.6891, 0.4784, 0.7112], ["Sc", 0.6746, 0.9814, 0.8496], ["O", 0.6569, 0.3922, 0.6313], ["O", 0.0737, 0.1991, 0.6551], ["Sc", 0.3626, 0.9511, 0.8294], ["Sc", 0.6842, 0.0594, 0.6161], ["Sc", 0.2033, 0.6127, 0.5975], ["O", 0.5233, 0.764, 0.5532], ["O", 0.28, 0.4513, 0.956], ["O", 0.7783, 0.6194, 0.5773], ["Sc", 0.7133, 0.7489, 0.9441], ["O", 0.6198, 0.1263, 0.4585], ["Sc", 0.969, 0.2177, 0.8896], ["Sc", 0.4965, 0.819, 0.6147], ["O", 0.2075, 0.0746, 0.8154], ["Sc", 0.8979, 0.7688, 0.6063], ["Sc", 0.199, 0.3277, 0.6315], ["O", 0.0478, 0.031, 0.483], ["O", 0.1463, 0.9256, 0.6911], ["O", 0.1208, 0.6246, 0.9821], ["O", 0.5725, 0.9427, 0.6861], ["Sc", 0.51, 0.8584, 0.7494], ["O", 0.633, 0.9911, 0.7856], ["Sc", 0.9328, 0.2764, 0.6196], ["O", 0.3017, 0.2913, 0.8851], ["O", 0.8425, 0.3657, 0.5699], ["O", 0.1184, 0.8791, 0.7744], ["O", 0.3723, 0.3752, 0.4637], ["Sc", 0.8485, 0.6988, 0.7378], ["Al", 0.6764, 0.4883, 0.7689], ["O", 0.7557, 0.8081, 0.8818], ["O", 0.7643, 0.9504, 0.9523], ["Sc", 0.3703, 0.8635, 0.5321], ["O", 0.0173, 0.0423, 0.8949], ["Al", 0.6833, 0.3281, 0.8576], ["O", 0.4515, 0.7989, 0.8068], ["Sc", 0.3882, 0.4554, 0.8995], ["O", 0.3692, 0.8846, 0.985], ["Sc", 0.5634, 0.1098, 0.5278], ["O", 0.1625, 0.4275, 0.6973], ["O", 0.7225, 0.128, 0.5566], ["Sc", 0.1785, 0.7618, 0.7288], ["O", 0.4634, 0.2414, 0.5591], ["O", 0.0681, 0.2941, 0.8456], ["O", 0.7252, 0.8698, 0.6235], ["O", 0.0084, 0.9102, 0.6195], ["O", 0.7249, 0.715, 0.4852], ["Sc", 0.1853, 0.0333, 0.7475], ["O", 0.6515, 0.1688, 0.856], ["O", 0.5375, 0.7371, 0.9542], ["O", 0.6237, 0.1239, 0.983], ["O", 0.7469, 0.1778, 0.7402], ["Sc", 0.8625, 0.711, 0.8368], ["O", 0.87, 0.3822, 0.9841], ["O", 0.3207, 0.5815, 0.8605], ["O", 0.3578, 0.9658, 0.6432], ["Sc", 0.5912, 0.1859, 0.7819], ["O", 0.8359, 0.3435, 0.8726], ["Sc", 0.6341, 0.64, 0.5304], ["O", 0.2239, 0.2283, 0.4919], ["O", 0.6776, 0.3562, 0.801], ["O", 0.2244, 0.2291, 0.5761], ["Sc", 0.9749, 0.0192, 0.6728], ["O", 0.5314, 0.521, 0.4954], ["Sc", 0.0392, 0.273, 0.7193], ["Sc", 0.0218, 0.5414, 0.6705], ["Sc", 0.3591, 0.1015, 0.5985], ["Sc", 0.8313, 0.0135, 0.7649], ["O", 0.4908, 0.0012, 0.8722], ["Sc", 0.3836, 0.6256, 0.7978], ["Sc", 0.935, 0.5185, 0.5553], ["O", 0.5684, 0.6663, 0.6438], ["O", 0.3142, 0.7623, 0.5922], ["Sc", 0.0757, 0.9549, 0.836], ["O", 0.4246, 0.1972, 0.8179], ["O", 0.1307, 0.6245, 0.4557], ["O", 0.1979, 0.6447, 0.7855], ["O", 0.4967, 0.2332, 0.7286], ["O", 0.5291, 0.5509, 0.77], ["O", 0.9732, 0.1739, 0.5605], ["O", 0.7968, 0.2657, 0.4849], ["Sc", 0.2435, 0.2527, 0.9462], ["O", 0.2305, 0.0787, 0.962], ["O", 0.9017, 0.3735, 0.6778], ["Sc", 0.4489, 0.0821, 0.6904], ["O", 0.0012, 0.8032, 0.8658], ["O", 0.3768, 0.9891, 0.7455], ["O", 0.4645, 0.9852, 0.4889], ["O", 0.1579, 0.6826, 0.6546], ["O", 0.8026, 0.5742, 0.7895], ["O", 0.8451, 0.9067, 0.7036], ["Sc", 0.9388, 0.4238, 0.8239], ["Sc", 0.2434, 0.2589, 0.8161], ["O", 0.0223, 0.3999, 0.7672], ["O", 0.7369, 0.5737, 0.9573], ["Sc", 0.7181, 0.5577, 0.64], ["O", 0.8774, 0.8777, 0.4554], ["O", 0.9945, 0.0948, 0.7351], ["O", 0.5676, 0.173, 0.6451], ["O", 0.0474, 0.2615, 0.9497], ["O", 0.5485, 0.3802, 0.8828], ["O", 0.5125, 0.9984, 0.5772], ["O", 0.379, 0.7167, 0.7271], ["O", 0.8249, 0.1434, 0.6478], ["O", 0.0345, 0.6268, 0.7293], ["O", 0.8585, 0.8142, 0.7847], ["Sc", 0.3249, 0.3393, 0.5368], ["Al", 0.7058, 0.854, 0.6812], ["O", 0.2118, 0.2183, 0.7437], ["Sc", 0.1239, 0.1089, 0.5334], ["O", 0.2892, 0.78, 0.4859], ["Sc", 0.4859, 0.3452, 0.6282], ["O", 0.9733, 0.4857, 0.494], ["O", 0.8568, 0.0257, 0.8291], ["Sc", 0.1938, 0.874, 0.6288], ["O", 0.2835, 0.4297, 0.7768], ["O", 0.2462, 0.987, 0.5629], ["O", 0.0011, 0.578, 0.8452]]}, "definitions": "The barrier for holes is the channel's valence edge less the insulator's, and that for electrons is the insulator's conduction edge less the channel's. By our own rule, the glass's valence edge passes over one filled level for every 20 anions, which in oxides usually puts it 0.2 to 0.7 eV under the highest, and with nitrogen can put it further. Its conduction edge passes over up to as many empty levels that are spread over fewer than ten atoms.", "run_times": ["r²SCAN and HSE06 on the channel's crystal in our DFT code (8 atoms): 26 s on 16 vCPUs (Intel Xeon).", "melt, quench and vibrations of the glass with PET-MAD, 6 runs (105 atoms): 1,690 to 1,758 s each on 4 vCPUs (AMD EPYC).", "r²SCAN relaxation of the glass in our DFT code, 6 runs (105 atoms): 90 to 302 s each on 16 vCPUs (AMD EPYC, Intel Xeon).", "levels of the glass in our DFT code, once with HSE06 and twice with dielectric-dependent PBE0, 6 runs (105 atoms): 228 to 776 s each on 16 vCPUs (AMD EPYC, Intel Xeon).", "melt and quench of the insulator on the channel with PET-MAD, 10 runs (224 atoms): 594 to 1,615 s each on 16 vCPUs (AMD EPYC, Intel Xeon).", "r²SCAN relaxation of the stack in our DFT code, 10 runs (224 atoms): 100 to 568 s each on 16 vCPUs (AMD EPYC, Intel Xeon)."]}